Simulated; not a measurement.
{"material": "amorphous Si₆₈Al₁₈Ca₁₄ oxynitride with 25% N", "family": "silicate glasses and oxynitrides", "design": {"base": "Si", "second": "Al", "second_percent": 18, "third": "Ca", "third_percent": 14, "fourth": null, "fourth_percent": 0, "nitrogen": 25}, "nominal_atomic_percent": {"Al": 6.99, "Ca": 5.44, "N": 15.28, "O": 45.85, "Si": 26.42}, "method": "One cell of this glass, which learned potentials quenched from the melt and DFT then relaxed. One cell's values scatter about the glass's. Springs kept the hot anions from pairing. So fast a quench leaves more disorder than a real glass has, and the composition may really crystallise or unmix. VASP then calculated the cells in r²SCAN+rVV10 at one k-point, without spin. A cell counts as relaxed if no force is over 0.15 eV/Å. A learned potential proposes how the ions follow a strain or a field, and directions in which it slides are pinned. That can leave one cell's modulus a fifth too high. The moduli are Voigt's averages, an upper bound. Neighbours are counted within 1.32 times the cation's usual distance to its three nearest anions, and their means are over the cations. The mean bond length averages each kind of bond's median. The formation energy is from the elements' crystals and molecules, whose runs had their own cutoff and k-meshes, with no correction. The electrons' responses are plain r²SCAN's. The spectrum is of independent electrons on a finer mesh, with the empty bands raised by HSE06's shift. Tauc's line is fitted where α is 30,000 to 200,000 per cm, and no gap is given where it ends well below the cells' lowest transitions. The index is at 633 nm, from ε∞ in a finite field, with that spectrum's dispersion.", "check_against_measurements": {"summary": "Against measurements on dense films and bulk glasses of oxides and oxynitrides, this method's mean error, and its root-mean-square error in a change, were: density 1% low and 5% (45 cases); Young's modulus 18% low and 21% (29 cases); index 1% high and 3% (34 cases); dielectric constant κ 3% low and 37% (76 cases); Tauc gap 13% low and 23% (31 cases, and 1 with no value). Over amorphous materials of all sorts, they were 1% high and 2% for 50 bond lengths, and 1% high and 13% for 53 coordination numbers. No formation energy or thermal conductivity was compared.", "properties": {"density": {"bar": "met", "least_change_taken_as_resolved": "12%"}, "Young's modulus": {"bar": "missed, with an error in a change of 21% (23% among films), against a bar of 11% and 64% for predicting no change", "least_change_taken_as_resolved": "26%"}, "refractive index": {"bar": "missed, with an error in a change of 4.1% among films, against a bar of 3.5% and 19% for predicting no change", "least_change_taken_as_resolved": "7%"}, "dielectric constant κ": {"bar": "missed, with an error in a change of 37% (45% among films), against a bar of 15% and 90% for predicting no change", "least_change_taken_as_resolved": "57%"}, "Tauc gap": {"bar": "missed, with an error in a change of 23%, against a bar of 9% and 39% for predicting no change", "least_change_taken_as_resolved": "26%"}, "mean bond length": {"bar": "missed, with an error in a change of 2.7% among films, against a bar of 2% and 22% for predicting no change", "least_change_taken_as_resolved": "4%"}, "mean coordination number": {"bar": "missed, with an error in a change of 13% (15% among films), against a bar of 10% and 69% for predicting no change", "least_change_taken_as_resolved": "17%"}}}, "atoms_in_the_cell": {"Al": 7, "Ca": 5, "N": 15, "O": 45, "Si": 26}, "density_g_per_cm3": 2.741, "youngs_modulus_gpa": 114.212, "mean_coordination": 4.368, "mean_bond_length_angstrom": 1.84, "formation_energy_ev_per_atom": -2.526, "bulk_modulus_gpa": 85.802, "shear_modulus_gpa": 44.679, "failures": [], "structure_from_the_learned_potential": {"cubic_cell_side_angstrom": 10.755, "positions_angstrom": {"Al": [[4.399, 5.263, 5.166], [8.122, 1.052, 3.0], [9.953, 1.58, 8.317], [5.143, 7.93, 9.142], [3.288, 7.798, 6.554], [6.793, 8.843, 1.221], [1.479, 3.238, 8.198]], "Ca": [[10.69, 6.675, 4.846], [5.115, 4.867, 7.96], [2.668, 9.436, 10.001], [9.716, 10.67, 0.251], [4.221, 8.413, 2.935]], "N": [[6.426, 4.794, 10.231], [10.409, 1.811, 5.013], [6.35, 1.508, 3.061], [1.346, 0.81, 0.791], [10.366, 10.273, 6.21], [2.381, 7.993, 1.31], [8.508, 1.996, 7.209], [2.424, 10.284, 3.063], [0.873, 1.613, 7.554], [4.21, 6.339, 9.79], [5.964, 1.491, 0.136], [9.163, 8.506, 4.252], [7.95, 0.402, 4.86], [9.415, 2.312, 2.532], [1.665, 2.433, 3.053]], "O": [[8.849, 5.007, 1.574], [2.184, 0.53, 5.55], [5.991, 4.546, 5.758], [8.688, 7.801, 1.575], [8.8, 5.076, 5.836], [0.126, 3.555, 0.834], [4.683, 0.186, 4.586], [2.168, 5.304, 0.194], [7.947, 3.009, 4.747], [6.549, 6.892, 8.491], [3.866, 1.471, 1.882], [0.386, 4.252, 4.003], [0.132, 6.534, 1.205], [8.412, 9.021, 6.85], [8.763, 6.497, 10.167], [1.953, 2.815, 9.81], [1.527, 7.499, 6.521], [8.199, 4.86, 8.285], [7.294, 5.419, 3.703], [6.089, 7.496, 0.16], [6.592, 0.336, 8.407], [6.435, 7.826, 2.684], [1.276, 7.855, 3.721], [3.16, 4.156, 4.658], [9.373, 10.694, 8.777], [4.977, 9.67, 9.854], [10.142, 6.494, 7.339], [4.849, 6.446, 4.005], [5.48, 10.058, 1.72], [8.359, 10.211, 2.216], [2.2, 5.428, 2.631], [8.157, 2.936, 0.193], [5.998, 1.681, 6.178], [0.03, 8.685, 8.469], [7.427, 9.859, 10.621], [4.039, 6.235, 6.524], [6.373, 2.845, 8.632], [1.578, 6.846, 9.082], [3.473, 8.871, 5.164], [10.725, 9.35, 2.002], [10.232, 1.865, 9.992], [2.713, 4.584, 8.274], [10.666, 4.039, 7.785], [5.359, 5.553, 1.758], [3.796, 8.463, 8.074]], "Si": [[6.107, 6.29, 3.026], [2.677, 5.691, 9.478], [0.848, 2.257, 0.035], [7.509, 5.879, 9.33], [9.287, 8.92, 2.68], [5.395, 5.984, 0.203], [1.761, 6.367, 1.358], [7.453, 4.525, 5.053], [0.678, 7.328, 7.855], [2.3, 1.065, 2.158], [2.017, 4.089, 3.532], [6.218, 10.726, 9.95], [9.308, 3.457, 1.249], [5.392, 0.956, 1.739], [0.685, 0.868, 6.09], [6.678, 3.015, 10.275], [8.786, 1.848, 5.561], [9.331, 6.412, 0.928], [8.914, 9.682, 5.394], [0.017, 2.641, 3.579], [6.878, 1.68, 7.57], [6.102, 0.968, 4.682], [3.138, 10.364, 4.667], [1.479, 8.863, 2.526], [9.714, 9.626, 7.663], [9.488, 5.002, 7.341]]}}, "structure_relaxed_by_dft": {"cubic_cell_side_angstrom": 10.749, "positions_angstrom": {"Al": [[4.404, 5.26, 5.162], [8.119, 1.057, 2.986], [9.941, 1.571, 8.316], [5.147, 7.931, 9.129], [3.281, 7.788, 6.55], [6.794, 8.841, 1.213], [1.477, 3.24, 8.187]], "Ca": [[10.685, 6.671, 4.849], [5.119, 4.872, 7.956], [2.671, 9.384, 9.981], [9.73, 10.632, 0.237], [4.234, 8.417, 2.932]], "N": [[6.412, 4.799, 10.208], [10.402, 1.787, 5.0], [6.344, 1.512, 3.061], [1.328, 0.812, 0.806], [10.35, 10.259, 6.215], [2.379, 7.981, 1.317], [8.503, 1.998, 7.205], [2.428, 10.272, 3.062], [0.866, 1.614, 7.55], [4.203, 6.351, 9.787], [5.957, 1.492, 0.134], [9.148, 8.493, 4.249], [7.939, 0.396, 4.856], [9.404, 2.324, 2.534], [1.661, 2.433, 3.05]], "O": [[8.836, 5.012, 1.577], [2.182, 0.514, 5.552], [5.994, 4.552, 5.758], [8.691, 7.808, 1.561], [8.799, 5.088, 5.829], [0.115, 3.565, 0.822], [4.682, 0.177, 4.582], [2.178, 5.29, 0.203], [7.945, 3.009, 4.748], [6.552, 6.897, 8.476], [3.861, 1.472, 1.882], [0.391, 4.25, 4.019], [0.137, 6.533, 1.195], [8.393, 9.007, 6.849], [8.768, 6.493, 10.152], [1.937, 2.812, 9.804], [1.52, 7.5, 6.525], [8.203, 4.846, 8.282], [7.297, 5.419, 3.699], [6.089, 7.503, 0.154], [6.579, 0.341, 8.399], [6.445, 7.83, 2.679], [1.271, 7.85, 3.729], [3.172, 4.145, 4.66], [9.357, 10.686, 8.773], [4.974, 9.661, 9.845], [10.115, 6.512, 7.346], [4.848, 6.449, 4.004], [5.482, 10.056, 1.714], [8.356, 10.21, 2.212], [2.202, 5.42, 2.639], [8.145, 2.944, 0.193], [5.995, 1.679, 6.169], [0.034, 8.686, 8.482], [7.43, 9.86, 10.61], [4.028, 6.224, 6.522], [6.364, 2.849, 8.622], [1.568, 6.827, 9.086], [3.477, 8.853, 5.162], [10.724, 9.352, 2.012], [10.213, 1.854, 9.993], [2.724, 4.573, 8.274], [10.683, 4.064, 7.759], [5.374, 5.551, 1.754], [3.783, 8.45, 8.074]], "Si": [[6.109, 6.294, 3.026], [2.681, 5.681, 9.479], [0.838, 2.255, 0.043], [7.508, 5.877, 9.314], [9.281, 8.918, 2.68], [5.392, 5.992, 0.199], [1.767, 6.357, 1.363], [7.456, 4.526, 5.048], [0.671, 7.324, 7.861], [2.297, 1.062, 2.161], [2.021, 4.079, 3.538], [6.212, 10.723, 9.943], [9.295, 3.458, 1.25], [5.389, 0.963, 1.739], [0.683, 0.86, 6.089], [6.666, 3.02, 10.269], [8.781, 1.84, 5.556], [9.329, 6.411, 0.924], [8.901, 9.667, 5.389], [0.015, 2.641, 3.58], [6.871, 1.686, 7.564], [6.102, 0.961, 4.676], [3.137, 10.347, 4.664], [1.485, 8.855, 2.529], [9.698, 9.611, 7.664], [9.485, 5.008, 7.33]]}}, "run_times": ["melt and quench on the learned potential PET-MAD-S 1.6 (with VASP's single points, to correct its pressure), 6 runs (98 to 100 atoms): 6,333 to 6,949 s each on 4 vCPUs (AMD EPYC).", "r²SCAN+rVV10 relaxation in VASP, 6 runs (98 to 100 atoms): 229 to 389 s each on 16 vCPUs (AMD EPYC, Intel Xeon).", "r²SCAN response to a field in VASP, 4 runs (98 to 100 atoms): 614 to 1,574 s each on 16 vCPUs (AMD EPYC, Intel Xeon).", "r²SCAN+rVV10 force constants in VASP, 4 runs (98 to 100 atoms): 421 to 606 s each on 16 vCPUs (AMD EPYC).", "r²SCAN+rVV10 elastic constants in VASP, 6 runs (98 to 100 atoms): 669 to 1,050 s each on 16 vCPUs (AMD EPYC, Intel Xeon).", "HSE06 levels in VASP, 4 runs (98 to 100 atoms): 99 to 232 s each on 16 vCPUs (AMD EPYC, Intel Xeon).", "r²SCAN optical spectrum in VASP, 4 runs (98 to 100 atoms): 472 to 633 s each on 16 vCPUs (AMD EPYC)."]}